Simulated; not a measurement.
{"formula": "Ag2ZnF5", "space_group": "Cc", "property": "electronic permittivity and Born charges", "method": {"name": "HSE06 perturbation theory, with the ions held, on the structure from r²SCAN, in its magnetic order", "program": "dft", "known_error": "In our tests of HSE06 on 15 magnetic insulators, beside four in which it gave no value or didn't finish, the electronic permittivity was typically 6% from the measured one, and no crystal's mean error was much over 10%, except in two compounds of Eu, whose values were 20 and 51% too high, but no tested crystal had a moment on a 4d or 5d metal."}, "notes": ["The indices and the reflectance, at normal incidence, hold well below the gap and above the vibrations, and the polarisability is by Clausius and Mossotti's relation. A single permittivity is a mean over directions, and the single index and the reflectance follow from the mean electronic permittivity. The principal indices are listed lowest first, and the birefringence is their spread.", "Tensors have x along a and y in the plane of a and b, and a Born tensor is that of the atom at its site's listed position, with a row for each direction of the field. An element's sites are numbered in the structure's order.", "The remaining notes are on the crystal's structure and ground state.", "r²SCAN can choose the wrong magnetic order, or give one to a crystal that really has none."], "caution": "Some of these results are doubtful; see the notes after them.", "values": {"electronic_permittivity": 6.27, "refractive_index": 2.5, "principal_refractive_indices": [1.684, 2.794, 2.859], "birefringence": 1.175, "reflectance_below_the_gap": 0.184, "electronic_polarisability_Å3_per_formula_unit": 16.5, "electronic_permittivity_tensor": [[6.93, 0, -1.89], [0, 8.17, 0], [-1.89, 0, 3.71]], "born_charges_e": [{"site": "Ag1", "mean": 1.79, "tensor": [[1.75, -0.26, -0.5], [-0.25, 1.82, -0.74], [-0.09, -0.12, 1.78]]}, {"site": "Ag2", "mean": 0.98, "tensor": [[1.2, 1.02, 1.01], [0.12, 0.56, -2.21], [-0.01, -0.62, 1.19]]}, {"site": "Zn", "mean": 2.88, "tensor": [[3.41, -0.59, 0.33], [0.22, 3.15, -0.82], [-0.45, 0.21, 2.08]]}, {"site": "F1", "mean": 0.93, "tensor": [[1.25, 2.48, -0.92], [2.57, 1.99, -1.8], [-0.93, -0.92, -0.44]]}, {"site": "F2", "mean": -1.16, "tensor": [[-1.04, 1.98, 0.17], [-1.64, -1.22, 2.43], [0.1, -0.86, -1.22]]}, {"site": "F3", "mean": -1.92, "tensor": [[-2.16, 1.18, -0.07], [0.96, -2.35, 0.87], [0.67, -0.43, -1.25]]}, {"site": "F4", "mean": -2.17, "tensor": [[-3.23, -1.42, 0.14], [-2.52, -2.33, 0.6], [0.82, 0.58, -0.96]]}, {"site": "F5", "mean": -1.32, "tensor": [[-1.18, -1.61, -0.15], [1.22, -1.61, -1.94], [-0.11, 0.43, -1.17]]}]}, "structure": {"cell": {"a": 11.862, "b": 5.494, "c": 7.433, "beta": 116.28}, "sites": [["Ag", "4a", 0, 0.0047, 0], ["Ag", "4a", 0.18, 0.4784, 0.8236], ["Zn", "4a", 0.3155, 0.0116, 0.1145], ["F", "4a", 0.1269, 0.1952, 0.4358], ["F", "4a", 0.1946, 0.2744, 0.0996], ["F", "4a", 0.2946, 0.131, 0.845], ["F", "4a", 0.3782, 0.3048, 0.5863], ["F", "4a", 0.4706, 0.2189, 0.2335]], "relaxed_in": "r²SCAN", "starting_structure": "a calculated one from the Alexandria database"}, "ground_state": {"method": "r²SCAN", "program": "dft", "energy_above_hull_meV_per_atom": 39, "magnetic_order": "ferromagnetic", "kind_of_order_is_decided_in_this_method": false}, "notes_on_the_results": {"notes": ["Where the gap without exact exchange is narrow or closed, as it is here, HSE06's electronic permittivity can be far off.", "The structure's stability wasn't tested in HSE06. In r²SCAN a vibration at Γ is imaginary, at 38i cm⁻¹.", "The remaining notes are on the crystal's structure and ground state.", "The magnetic order is undecided, since the lowest states are too close to rank with confidence.", "Without a U, the gap in r²SCAN of a compound with moments on an open d shell can be several times too narrow."]}, "run_times": {"this_property": ["HSE06 single point (16 atoms, 36 k-points, spin-polarised): 36 s on 16 vCPUs (AMD EPYC).", "HSE06 DFPT permittivity and Born charges with their ground state (16 atoms, 36 k-points, further k-points of its own for the field's response, spin-polarised): 4.7 min on 32 vCPUs (AMD EPYC).", "Together these used 2.7 vCPU-hours."]}}